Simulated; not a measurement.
{"formula": "La3Co7B2", "space_group": "C2/m", "property": "magnetic moments under pressure", "method": {"name": "r²SCAN, from cells of slightly less and more volume with the shape and atoms relaxed, at 0 K", "program": "dft", "known_error": "In our tests of r²SCAN on three strongly magnetic metals, the net moment's fall with pressure was within 12% of the measured one in two of them, but three times too small in YFe₂, and in 29 crystals whose d ln m/d ln V was 1 or more, another meta-GGA found no magnetic order in half, and typically differed by a factor of two in the rest."}, "notes": ["The remaining notes are on the crystal's structure and ground state.", "r²SCAN puts the magnetic metals Cr, Fe and Co too low in energy beside many of their compounds, so one that has been made can seem unstable, most of all where that element is among its competing phases.", "r²SCAN can give a metal moments that are too large, or that the real one lacks, and can choose the wrong order."], "values": {"log_moment_slope_with_log_volume": 2.91, "hydrostatic_bulk_modulus_GPa": 101}, "structure": {"cell": {"a": 9.286, "b": 5.143, "c": 7.898, "beta": 115.72}, "sites": [["La", "2a", 0, 0, 0], ["La", "4i", 0.1412, 0, 0.4364], ["Co", "2d", 0, 0.5, 0.5], ["Co", "4i", 0.4375, 0, 0.8089], ["Co", "8j", 0.1771, 0.2591, 0.8007], ["B", "4i", 0.3299, 0, 0.9897]], "relaxed_in": "r²SCAN", "starting_structure": "a guess, made by putting other elements into a known structure and scaling its cell"}, "ground_state": {"method": "r²SCAN", "program": "dft", "energy_above_hull_meV_per_atom": 119, "magnetic_order": "ferrimagnetic"}, "notes_on_the_results": {"notes": ["With 2% less and more volume (steps of 0.02 in ln V), and the shape and atoms relaxed, in the same magnetic order, the pressure changes by +2.22 and −1.84 GPa, which is a bulk modulus of 101 GPa. Each 1% of volume changes a by 0.50%, b by 0.23% and c by 0.38%, and the angles too.", "The integral of the spin density's size, which is 0.77 μB per atom, changes by −5.47% when squeezed and by +6.16% when stretched, so d ln m/d ln V is 2.91. The net moment changes by −0.141 and +0.235 μB per formula unit.", "The remaining notes are on the crystal's structure and ground state.", "The crystal's relaxation began in space group R-3m with 12 atoms in the primitive cell, and didn't keep that symmetry."]}, "run_times": {"this_property": ["r²SCAN relaxation in a fixed cell, 9 runs (12 atoms, 540 k-points, spin-polarised): from 42 s to 3.6 min (both of those: 4 steps) on 16 vCPUs, summing to 13 min."]}}